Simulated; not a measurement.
{"formula": "Na2HfS3", "space_group": "C2/m", "property": "relaxed structure and formation energy", "method": {"name": "r²SCAN", "program": "dft", "known_error": "On compounds other than oxides and halides in our tests, it missed measured formation enthalpies by 0.06 eV per atom and volumes by 1.6% on average. Its competing phases and elements may have used any of our builds. Put on one zero, their energies agreed within 0.13 meV per atom in nine of ten, but about one magnetic run in fifty ended in another state."}, "notes": ["A learned potential took the relaxation's first steps, and DFT finished it. No distortion of lower symmetry was looked for, except any that an order of spins or orbitals brings, so the crystal may be unstable against one.", "The values with spin–orbit coupling rest on a further run, with no atom moved. All the others leave it out.", "The hull is built from a list of measured and predicted phases of these elements, in the same method. Most of those were relaxed by a learned potential and then loosely by DFT, which in a few left the potential's cell as it was.", "In our tests the cohesive energies of 22 transition metals missed by 0.4 eV per atom on average, and a compound carries its elements' errors in proportion.", "A label such as Na1 counts that element's sites, in the structure's order.", "The formation energy is relative to bcc Na, hcp Hf and orthorhombic S₈.", "Our list of phases has no other structure of this formula, so none was compared.", "The gap in r²SCAN is typically 20 to 30% too narrow, by our tests."], "values": {"formation_energy_eV_per_atom": -1.721, "energy_above_hull_meV_per_atom": 0, "cohesive_energy_eV_per_atom": 4.62, "band_gap_eV": 2.46, "gap_is_direct": false, "least_direct_gap_eV": 2.6, "density_g_per_cm3": 4.28, "volume_Å3_per_atom": 20.73, "magnetic_order": "none", "formation_energy_with_spin_orbit_eV_per_atom": -1.719, "band_gap_with_spin_orbit_eV": 2.41, "least_direct_gap_with_spin_orbit_eV": 2.59, "dimensions_of_bonding": 3, "is_polar": false, "nearest_neighbours_Å": {"Hf–S": 2.55, "Na–S": 2.73}, "neighbours": {"Na1": "6 S (2 at 2.73 and 4 at 2.94 Å) [NaS₆ octahedron, angles 80 to 100°]", "Na2": "6 S (2 at 2.80 and 4 at 2.81 Å) [NaS₆ octahedron, angles 84 to 96°]", "Na3": "6 S (2 at 2.78, 2 at 2.87 and 2 at 2.97 Å) [NaS₆ octahedron, angles 79 to 102°]", "Hf": "6 S (2 at 2.55, 2 at 2.56 and 2 at 2.58 Å) [HfS₆ octahedron, angles 83 to 95°]", "S1": "2 Hf at 2.58 Å and 4 Na (1 at 2.73, 1 at 2.80 and 2 at 2.87 Å)", "S2": "2 Hf at 2.55 and 2.56 Å and 4 Na at 2.78 to 2.97 Å"}, "shortest_distances_of_other_pairs_Å": {"Na–Na": 3.61, "Hf–Hf": 3.8, "Na–Hf": 3.81}, "lowest_mixture_of_other_formulas": [{"formula": "HfS2", "space_group": "P-3m1", "share_of_atoms": 0.5, "formation_energy_eV_per_atom": -1.804, "structure_is_from": "the Materials Project"}, {"formula": "Na2S", "space_group": "Fm-3m", "share_of_atoms": 0.5, "formation_energy_eV_per_atom": -1.274, "structure_is_from": "the Materials Project"}], "energy_above_that_mixture_meV_per_atom": -182}, "structure": {"cell": {"a": 6.617, "b": 11.471, "c": 6.925, "beta": 108.86}, "sites": [["Na", "2a", 0, 0, 0], ["Na", "2d", 0, 0.5, 0.5], ["Na", "4g", 0, 0.3425, 0], ["Hf", "4h", 0, 0.1682, 0.5], ["S", "4i", 0.2119, 0, 0.7204], ["S", "8j", 0.2439, 0.1814, 0.2788]], "relaxed_in": "r²SCAN", "before_relaxation": {"source": "a calculated one, made by putting other elements into a structure from the Materials Project or the Crystallography Open Database and relaxing it with the learned potential PET-OMat", "space_group": "C2/m", "cell": {"a": 6.645, "b": 11.518, "c": 7.008, "beta": 108.74}, "sites": [["Na", "2a", 0, 0, 0], ["Na", "2d", 0, 0.5, 0.5], ["Na", "4g", 0, 0.3422, 0], ["Hf", "4h", 0, 0.1683, 0.5], ["S", "4i", 0.2096, 0, 0.719], ["S", "8j", 0.2435, 0.1823, 0.2807]]}}, "notes_on_the_results": {"notes": ["Through their 6 S, Na1 and Na3 each share edges with 8 Na and 4 Hf, and corners with 2 Na (Na–S–Na 169 to 170°) and 4 Hf. Through its 6 S, Na2 shares edges with 6 Na and 6 Hf, and corners with 6 Na (Na–S–Na 169 to 170°). Through its 6 S, Hf shares edges with 9 Na and 3 Hf, and corners with 6 Na.", "The relaxed crystal is itself among the listed phases, one built by analogy with a form of Na₂ZrS₃.", "No moments survive from a start with parallel spins.", "The band gap is indirect, from Γ to the zone-boundary point k = (0, 1, 0). The least direct gap lies at the zone-boundary point k = (0, 1, 0). Here k is in the reciprocal axes of the conventional cell."]}, "run_times": {"relaxation_and_ground_state": ["The learned potential PET-MAD, first guess at the structure, which DFT may not use (12 atoms): 9 s on 4 vCPUs (AMD EPYC).", "r²SCAN single point, 3 runs (12 atoms): from 11 s (3×3×3 k-mesh) to 23 s (180 k-points) on 4 vCPUs (Intel Xeon), summing to 54 s.", "r²SCAN relaxation (12 atoms, 36 k-points, 4 steps): 24 s on 4 vCPUs (Intel Xeon).", "r²SCAN single point with band energies (12 atoms, 36 k-points, bands at 75 k-points): 5 s on 16 vCPUs (AMD EPYC).", "r²SCAN single point with band energies (12 atoms, 36 k-points, bands at 10 k-points): 13 s on 4 vCPUs (Intel Xeon).", "r²SCAN+SOC single point with band energies (12 atoms, 3×3×3 k-mesh, bands at 9 k-points): 11 s on 16 vCPUs (Intel Xeon).", "Together these used 11 vCPU-minutes."]}}